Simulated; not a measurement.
{"formula": "YSi", "space_group": "Cmcm", "property": "relaxed structure and ground state", "method": {"name": "BEEF-vdW", "program": "VASP 6.6.1", "in_general": "The crystal is relaxed with density functional theory in VASP, a plane-wave PAW code, using BEEF-vdW, a nonlocal van der Waals functional that was trained on molecules, solids and surfaces, with spin. DFT starts from a learned potential's guess (PET-MAD or PET-OMat) where that lies near the starting structure, and from the starting structure too where the guess goes far. A few collinear magnetic orders are tried wherever a moment survives, and the relaxation keeps the starting symmetry unless such an order lowers it. All this is at 0 K, for perfectly ordered crystals, without zero-point energy, spin–orbit coupling or a Hubbard U. VASP gives the energies, forces and stresses, and our own optimiser moves the atoms and the cell, with the stress corrected for the finite cutoff."}, "structure": {"cell": {"a": 4.276, "b": 10.539, "c": 3.83}, "sites": [["Y", "4c", 0, 0.1407, 0.25], ["Si", "4c", 0, 0.424, 0.25]], "relaxed_in": "BEEF-vdW", "starting_structure": "a calculated one from the Materials Project", "before_relaxation": {"space_group": "Cmcm", "cell": {"a": 4.287, "b": 10.568, "c": 3.834}, "sites": [["Y", "4c", 0, 0.1406, 0.25], ["Si", "4c", 0, 0.4245, 0.25]]}}, "values": {"volume_Å3_per_atom": 21.57, "density_g_per_cm3": 4.5, "formation_energy_eV_per_atom": -0.84, "band_gap_eV": 0.0, "magnetic_order": "none"}, "notes_on_the_results": {"notes": ["Relaxed YSi: space group Cmcm, 4 atoms in the primitive cell, 21.57 Å³ per atom, 4.50 g/cm³", "Neighbours: Y has 7 Si (4 at 2.95, 1 at 2.99 and 2 at 3.13 Å) and 6 Y (2 at 3.53 and 4 at 3.68 Å). Si has 2 Si at 2.50 Å (100° apart) and 7 Y (4 at 2.95, 1 at 2.99 and 2 at 3.13 Å).", "Formation energy: −0.840 eV per atom, from hcp Y (space group P6_3/mmc) and Si (space group Fd-3m).", "Magnetism: no moments. No lower state came from starting with parallel spins.", "Band gap (BEEF-vdW): none, so it is a metal. The density of states at the Fermi level, averaged over about 0.1 eV, is 0.52 per eV per atom."]}, "run_times": {"this_calculation": ["VASP, BEEF-vdW single point, 3 runs (4 atoms, light settings): from 21 s (75 k-points, spin-polarised) to 51 s (270 k-points, spin-polarised) on 16 vCPUs, summing to 1.7 min.", "The learned potential PET-OMat, finite-difference Hessian to precondition DFT's relaxation, 2 runs (4 atoms): 10 s each on 4 vCPUs (AMD EPYC).", "VASP, BEEF-vdW relaxation, 2 runs (4 atoms): 2.2 min (200 k-points, 5 steps) and 5.4 min (1,280 k-points, 4 steps) on 16 vCPUs (AMD EPYC).", "VASP, BEEF-vdW single point with band energies (4 atoms, 480 k-points, bands at 238 k-points): 82 s on 16 vCPUs (AMD EPYC).", "Together these used 2.9 vCPU-hours."]}}